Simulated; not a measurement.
{"step": "SiCl4* → SiCl3* + Cl*", "covered_by": "N(CH3)2*, 5 in the cell, or 4.0 a nm²", "face": "tetragonal WSi₂(112)", "about": "Part of a network of reactions for the thermal atomic layer deposition of WSi2 on itself. The slab was cut from the crystal at rev-vdW-DF2's lattice (a = 3.226, c = 7.858 Å), and is 8.4 Å thick, with its lowest 57% of atoms held and Si outermost. In rev-vdW-DF2 it had the lowest surface energy of 19 endings of 9 low-index faces that aren't polar, each in its smallest cell, at chemical potentials midway between those of the film's equilibria with its two neighbouring solids. In rev-vdW-DF2's tests of this slab with Cl, CO and an adatom, a finer k-mesh than the energies' moved an energy of adsorption by up to 0.005 eV (0.3%), a wider cell (where the site was the same) by 0.04 eV (2.4%), and more held layers by 0.09 eV (5.5%), where the percentages are of those energies' mean size. Its outer atoms shift off their symmetric places, in patterns that lie within 0.02 eV a cell of one another. The film is taken to be this form of the crystal, though it may grow in another, or be amorphous.", "method": "Plane-wave PAW DFT in our DFT code. rev-vdW-DF2 made the structures and vibrations, from starts that learned potentials proposed, and r²SCAN+rVV10, optB88-vdW and RPBE are single points on those structures. optB88-vdW is close kin to rev-vdW-DF2, so their agreement shows little. RPBE has no dispersion, so it binds large fragments too weakly, to the slab and to each other. A star marks what is adsorbed. Energies are electronic, with no zero-point energy unless they say so. PET-MAD ran with D3 dispersion. The slab is W24Si60, with its lowest 48 atoms held, in a cell of 1.24 nm² by 30 Å, with a dipole correction. Its k-mesh is 2×2 shifted for structures and 3×3 for energies, which are extrapolated from a Gaussian smearing of 0.2 eV. Each energy had a search for lower electronic states. rev-vdW-DF2's also tested for a magnet, and the other methods have spin only where it found one. In a bond or a structure the slab's atoms are marked (s) and the layer's (l), and z is from the slab's highest atom under the layer alone. Atoms count as bonded within 1.22 times the sum of their covalent radii plus 0.1 Å, and hollows of different stacking aren't told apart. Wavenumbers are with the slab held still, so by the reduced mass the stretch of a bond to one of its atoms is too low, by up to about half where that atom is much the lighter. The layer is held still too, so the stretch of a heavy atom's bond to one of its light atoms can be several times too low. The layer's copies are spectators, and whatever the equation names is added to them. Every structure has that same count, which stay whole on the slab but are arranged anew, and its energy is taken against the layer alone, as its own search arranged it, which needn't be the lowest way. What is added can squeeze the spectators into the rest of a small cell, which can cost more than on a wide face at this coverage. Only a metal atom that is added, bare or in a complex, may bond to spectators, and not if one of its ligands is their like. Any other bond to one counts as another species, and so as another step. Whether such a layer would form, or last at a process's temperature, isn't tested here. Each reactant and product is at its lowest found, in a cell of its own with the whole layer. But SiCl4* was sought by landing the free molecule, so a lower form may lie behind a barrier. A path may pass through such a form, and the values still count from the given one.", "the_layer_alone_in_rev-vdW-DF2": {"copies_by_their_bonds": {"N to 1 Si": 5}}, "search": "The learned potential PET-MAD began 18 scans and 40 guesses with the bonds half made, tried tops in 64 further arrangements of the spectators, and refined the lowest. DFT tried 3 of its lowest paths, and a lower one may exist. Moves between sites, of the spectators too, are taken to be faster than the step.", "known_errors": ["Against 15 barriers of small molecules on Ru, Rh, Ir and NiAl, derived from measurements (three are those of functionals that match molecular beams, one of them RPBE), the mean absolute error was 0.41 eV (46% of the mean size) in rev-vdW-DF2, 0.50 (55%) in r²SCAN+rVV10, 0.35 (39%) in optB88-vdW and 0.16 (18%) in RPBE. On average rev-vdW-DF2 put the 7 from the gas 0.56 eV (77%) too low, the 5 splittings on the surface 0.29 eV (31%) too low and the 3 recombinations 0.28 eV (22%) too high. In rev-vdW-DF2, 29 differences between them of over 0.2 eV (0.87 on average) were 58% off, and 86% had the right sign. So rev-vdW-DF2 missed our pass mark (0.2 eV and 25%, with differences under 50% off and 85% right in sign). RPBE met it. Trends between faces are barely tested. No measured case had a halogen, a precursor or a large ligand, or was on Mo or a silicide.", "That check is of clean faces. Among spectators only two values were checked, water's binding among O on Ru and CO's barrier to burning among O on Rh (with 0.44 of a layer, against the measured 0.5), and the mean absolute error was 0.18 eV (20% of the mean size) in rev-vdW-DF2, 0.33 (37%) in r²SCAN+rVV10, 0.18 (21%) in optB88-vdW and 0.27 (30%) in RPBE. These are too few for a pass.", "A lower arrangement may exist. A fragment that is no step's reactant has seldom had such a start.", "Of 161 random states and tops on covered faces, a search twice as long from another seed found one lower by over 0.1 eV for 29 (18%), by 1.12 eV at most, and only a higher one for 25. It found one for 1 of the 2 that had none.", "In 14 random cases with no spin in the narrower cells, VASP's r²SCAN+rVV10 gave the saddles' heights over their two ends within 0.008 eV of this program's on average (1.0% of their mean size), and 0.04 eV at worst."], "outcome": "The top is a saddle that was converged on DFT's forces, with a negative curvature along its mode. DFT relaxations from its two sides gave the structures before and after it. Those could stop at 0.05 eV/Å, so either may be a shelf and no true minimum.", "top_above_the_reactants_eV": {"covered": {"rev-vdW-DF2": 0.86, "r²SCAN+rVV10": 1.04, "optB88-vdW": 0.8, "RPBE": 1.0, "range": "0.24 eV, 26% of their mean size (0.24 eV without RPBE)"}, "clean": {"rev-vdW-DF2": 0.43, "r²SCAN+rVV10": 0.55, "optB88-vdW": 0.43, "RPBE": 0.76}}, "top_above_the_free_molecule_eV": {"covered": {"rev-vdW-DF2": 0.5, "r²SCAN+rVV10": 0.63, "optB88-vdW": 0.28, "RPBE": 1.34, "range": "1.06 eV, 154% of their mean size (0.35 eV without RPBE)", "signs": "agree"}, "clean": {"rev-vdW-DF2": 0.02, "r²SCAN+rVV10": 0.12, "optB88-vdW": -0.08, "RPBE": 0.99}}, "rates": {"about": "By transition-state theory, at kT/h over the highest in free energy of the top and the two sides, with no tunnelling, diffusion or count of equivalent paths. Where two fragments meet, a constant is per site, and is to be multiplied by both coverages. The adsorbate's atoms vibrate harmonically on a rigid slab, with imaginary modes and those under 50 cm⁻¹ raised to that, which understates the entropy of what is loosely bound. They leave out the layer's own vibrations and the entropy of its arrangements. The products apart have no energy here, so no rise to them is counted.", "°C": [200, 300, 400], "forward": {"rev-vdW-DF2_zero_point_change_to_the_top_eV": -0.05, "rev-vdW-DF2_prefactor_over_the_top_at_300_°C_per_s": "1.2e+13", "log10_rate_constant_per_s": {"rev-vdW-DF2": [4.4, 6.0, 7.1], "r²SCAN+rVV10": [2.5, 4.4, 5.7], "optB88-vdW": [5.0, 6.5, 7.5], "RPBE": [2.9, 4.7, 6.0], "range": [2.5, 2.1, 1.8], "range_without_RPBE": [2.5, 2.1, 1.8]}}, "from_the_gas": {"about": "Of an ideal gas that is trapped at every collision, and then either leaves or takes this step, on 15 sites a nm². It assumes a free way to where the path begins, which may be a ready hole in the layer, so the real chance may be orders of magnitude lower.", "collisions_per_site_and_s_at_10_Pa": [6200.0, 5600.0, 5200.0], "log10_chance_per_collision_if_the_way_in_is_free": {"rev-vdW-DF2": [-8.2, -7.1, -6.2], "r²SCAN+rVV10": [-9.6, -8.2, -7.3], "optB88-vdW": [-5.9, -5.2, -4.6], "RPBE": [-17.1, -14.4, -12.5], "range": [11.2, 9.2, 7.9], "range_without_RPBE": [3.7, 3.0, 2.7]}}}, "in_rev-vdW-DF2": {"apart": {"SiCl4*": "it lies clear of the slab", "Cl*": "Cl to 1 Si"}, "along_the_path": {"before": {"eV_against_the_top_on_the_structures_mesh": -0.82, "parting_Cl1–Si2_Å": 2.04, "bonded": "it lies clear of the slab"}, "top": {"eV_against_the_top_on_the_structures_mesh": 0.0, "parting_Cl1–Si2_Å": 2.8, "bonded": "Cl to 1 Si"}, "after": {"eV_against_the_top_on_the_structures_mesh": 0.0, "parting_Cl1–Si2_Å": 3.06, "bonded": "Cl to 1 Si"}}, "at_the_top": {"bonds_to_the_slab_Å": {"Cl1–Si(s)": [2.22]}, "own_bonds_Å": {"Si2–Cl3": 2.1, "Si2–Cl4": 2.11, "Si2–Cl5": 2.11}, "bader_charge_e": -0.84, "bader_charges_e": {"Cl1": -0.69, "Si2": 1.99, "Cl3": -0.71, "Cl4": -0.72, "Cl5": -0.71}, "work_function_eV": {"the_layer_alone": 3.69, "with_it": 4.93}, "moment_of_the_cell_μB": 0.74, "wavenumbers_cm-1": "23i 11 15 28 29 38 91 138 142 149 158 216 394 482 491", "to_the_nearest_spectators_Å": ["Cl1–H(l) 2.61", "Cl1–H(l) 2.70", "Cl1–H(l) 2.73"], "structure_Å": "Cl1 0.00 0.00 2.11; Si2 -0.21 0.37 4.87; Cl3 1.54 -0.15 5.92; Cl4 -0.46 2.44 5.17; Cl5 -1.83 -0.53 5.88; Si(s) -0.10 0.02 -0.11; H(l) -2.18 -1.42 1.82; H(l) -2.41 1.22 2.10; H(l) 1.37 2.29 2.68"}}, "notes": ["On the clean face, the saddle's mode hardly changes the reacting Cl–Si distance, so it's mainly another motion, such as a turn, a slide or an approach to the slab.", "The top's structure and vibrations were found without spin. Its single point has spin, which lowers it by 0.03 eV in rev-vdW-DF2.", "The two faces' tops are bound in unlike ways, so their difference includes a change of path.", "In RPBE the reactant lies above the free molecule at this structure, so barriers and rates from that state mean little there."], "doubts": ["Some of these results are doubtful; see the notes after them."], "notes_on_the_results": {"doubts": ["Past the top one product has yet to bond to the surface. DFT didn't follow the rest of the way, so the barrier may be too low."]}, "run_times": ["a search for a fragment's layers with the learned potential PET-MAD (165 atoms): 5,395 s on 16 vCPUs (AMD EPYC).", "anneals by molecular dynamics, and relaxations with a learned potential, and not DFT (129 atoms): 86 s on one shared H100.", "relaxations with a learned potential, and not DFT (129 atoms): 1 s on one shared H100.", "rev-vdW-DF2 relaxation of a slab in our DFT code, 5 runs (129 atoms): 134 to 371 s each on 16 vCPUs (AMD EPYC, Intel Xeon).", "rev-vdW-DF2 single point on a slab in our DFT code, with a search for lower electronic states, 4 runs (129 to 134 atoms): 27 to 786 s each on 16 vCPUs (AMD EPYC).", "a search for a fragment's poses with the learned potential PET-MAD (89 atoms): 364 s on 16 vCPUs (AMD EPYC).", "a search for a step's saddles with the learned potential PET-MAD, 2 runs (89 to 134 atoms): 1,488 to 3,239 s each on 16 vCPUs (AMD EPYC).", "a search for a fragment's poses among spectators with the learned potential PET-MAD (134 atoms): 784 s on 16 vCPUs (Intel Xeon).", "rev-vdW-DF2 search for a saddle and its ends in our DFT code, with the learned potential PET-MAD choosing the steps (134 atoms): 1,073 s on 16 vCPUs (AMD EPYC).", "r²SCAN+rVV10 single point on a slab in our DFT code, with a search for lower electronic states (129 atoms): 130 s on 16 vCPUs (AMD EPYC).", "optB88-vdW single point on a slab in our DFT code, with a search for lower electronic states (129 atoms): 58 s on 16 vCPUs (AMD EPYC).", "RPBE single point on a slab in our DFT code, with a search for lower electronic states (129 atoms): 61 s on 16 vCPUs (Intel Xeon).", "r²SCAN+rVV10 single point on a slab in our DFT code, with a search for lower electronic states (134 atoms): 214 s on 32 vCPUs (AMD EPYC).", "optB88-vdW single point on a slab in our DFT code, with a search for lower electronic states (134 atoms): 293 s on 32 vCPUs (Intel Xeon).", "RPBE single point on a slab in our DFT code, with a search for lower electronic states (134 atoms): 139 s on 32 vCPUs (AMD EPYC).", "rev-vdW-DF2 force constants of an adsorbate by finite differences in our DFT code (134 atoms): 433 s on 16 vCPUs (AMD EPYC)."]}